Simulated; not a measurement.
{"formula": "Na3MnV3S8", "space_group": "R-3m", "property": "effective masses", "method": {"name": "r²SCAN without spin–orbit coupling or phonons, as the bare bands' conductivity masses, averaged over each edge's carriers at 300 K", "program": "The DFT code and BoltzTraP2 26.3.1", "known_error": "We have no test on magnets, whose masses depend strongly on the functional."}, "notes": ["A carrier's mass is the harmonic mean over directions.", "The distance to the next band is the least at one k-point, among the states within 0.1 eV of the edge.", "A density-of-states mass is that of one band with both spins which would hold as many carriers.", "The moments are held in their order, which a real crystal may have lost at 300 K. Another order, even of nearly the same energy, can halve or double a heavy mass.", "Coordinates of k are in the reciprocal axes of the conventional cell.", "The remaining notes are on the crystal's structure and ground state.", "r²SCAN can choose the wrong magnetic order, or give one to a crystal that really has none."], "caution": "Some of these results are doubtful; see the notes after them.", "values": {"electron_mass_mₑ": 2.4, "electron_masses_by_direction_mₑ": {"in the ab plane": 1.8, "along c": 8.6}, "electron_density_of_states_mass_mₑ": 4.0, "effective_density_of_conduction_states_at_300_K_per_cm3": 2e+20, "conduction_bottom_at": "Γ", "distance_to_the_next_conduction_band_of_its_spin_eV": 0.0, "distance_to_the_conduction_bottom_of_the_other_spin_eV": 0.67, "hole_mass_mₑ": 2.7, "hole_masses_by_direction_mₑ": {"in the ab plane": 3.0, "along c": 2.3}, "hole_density_of_states_mass_mₑ": 3.6, "effective_density_of_valence_states_at_300_K_per_cm3": 1.7e+20, "valence_top_at": "zone-boundary point k = (0, 0.5, 1)", "distance_to_the_next_valence_band_of_its_spin_eV": 0.17, "distance_to_the_valence_top_of_the_other_spin_eV": 0.71}, "structure": {"cell": {"a": 7.036, "c": 19.909}, "sites": [["Na", "9d", 0.5, 0, 0.5], ["Mn", "3a", 0, 0, 0], ["V", "9e", 0.5, 0, 0], ["S", "6c", 0, 0, 0.2653], ["S", "18h", 0.1635, 0.8365, 0.0668]], "relaxed_in": "r²SCAN", "starting_structure": "a calculated one from the Alexandria database"}, "ground_state": {"method": "r²SCAN", "program": "dft", "energy_above_hull_meV_per_atom": 0, "magnetic_order": "ferromagnetic"}, "notes_on_the_results": {"notes": ["Two bands of one spin meet at the conduction bottom, to within 5 meV.", "HSE06 puts the conduction bottom at zone-boundary point k = (0, 0.5, 1), so the electrons' masses may differ from these.", "HSE06 puts the valence top near k = (0.33, 0, 0.33), so the holes' masses may differ from these.", "The gap of these bands, 0.14 eV, is well under HSE06's, 0.82, but HSE06 can overstate the gaps of such compounds, so either may be the nearer.", "The real crystal may be a metal, without these band edges.", "The remaining notes are on the crystal's structure and ground state.", "Calculated moments can open a gap as narrow as this crystal's in one that is really a metal, as r²SCAN's do in TaSe₂, though a real gap may also be wider."]}, "run_times": {"this_property": ["r²SCAN single point with band energies, 5 runs (15 atoms, 162 k-points, spin-polarised): from 17 s (bands at 189 k-points) to 59 s (bands at 320 k-points) on 16 vCPUs, summing to 3.0 min.", "BoltzTraP2, band interpolation and Boltzmann transport (15 atoms, 9 bands, 446 irreducible k-points): 7 s on 4 vCPUs (AMD EPYC).", "Together these used 49 vCPU-minutes."]}}